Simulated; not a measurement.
{"material": "amorphous HfO₂ on GaAs", "family": "amorphous oxides melted in DFT on cubic channels", "design": {"channel": "GaAs", "host": "Hf", "guest": null, "share": 0.4, "nitrogen": 0}, "what": "one periodic stack of amorphous HfO₂ and GaAs(001), with two interfaces", "formula": "Ga48Hf42As40O96", "method": "A stack is periodic, with two abrupt interfaces on GaAs(001), and has no native oxide, interlayer, hydrogen or fixed charge. Both of the channel's faces end in Ga. The insulator has just enough extra anions to take the electrons of the faces' cut bonds. The insulator was first melted and quenched between the faces by the learned potential PET-MAD. It was melted again by Langevin dynamics in r²SCAN (420 eV, Γ point, steps of 3 fs, every mass set to 25 u), for 3.6 ps at 4500 K, and cooled over 8.1 ps. The channel was held as the potential had left it, and its outer three planes were freed below 1100 K. Then r²SCAN relaxed it for up to about eight steps at one k-point, with the channel's inner planes held, and lined up the two sides by the potentials at their atoms. The insulator's edges are medians over 6 cells of the glass alone, which PET-MAD quenched and r²SCAN relaxed. They are from PBE0 with 1/ε∞ of exact exchange, in one snapshot of PET-MAD's zero-point and 300 K vibrations. The channel's edges are HSE06's at r²SCAN's lattice, with the valence edge raised as spin–orbit coupling raises r²SCAN's. The code is our DFT code, but for the channel's lattice and spin–orbit shift and the glass's ε∞, which are VASP's.", "check_against_measurements": {"summary": "This method failed its check, on eight pairs whose measured values were already known, all by internal photoemission in one group. The insulator's conduction edge over the channel's valence edge was 0.46 eV off about its mean miss (root mean square), where 0.35 was asked. The same stacks gave about 0.6 without the DFT melt, and one value for every pair would give 0.22. The edge lay 0.4 eV too low on silicon, on average, with ZrO₂'s 0.9 eV too low, and 0.4 eV too high on Ge and GaAs. Barriers for holes weren't scored. The channel's gap, which the barrier for electrons subtracts, is unchecked, as are the density, the permittivity and the bonds.", "properties": {}}, "caveats": ["The channel's faces keep much of the shape that the potential gave them. In trials, about three quarters of silicon's bonds to the insulator outlasted the DFT melt, and a third of Ge's and GaAs's. A silica-rich glass may melt only in part, as half or more of a silica layer's bonds outlasted it too.", "A stack has a gap if r²SCAN gives it over 0.3 eV at its one k-point. The others are averaged in, and the mean is unsound if they are the majority.", "By our own rule, a cell is partly crystallised if its cations' strongest Bragg peak is over half a perfect crystal's. Glassy ones have 0.15 to 0.4 of it, and some lie between.", "The hybrid's gaps of these glasses can miss those of real films by about 2 eV either way. Silica's is 9.9 eV against a measured 8.9 (Afanas'ev and Stesmans, 2000)."], "this_stack": {"electron_barrier_ev": 2.274, "hole_barrier_ev": 2.728, "r2scan_gap_at_one_k_point_ev": 1.74}, "mean_of_all_stacks": {"electron_barrier_ev": 2.107, "hole_barrier_ev": 2.893, "percent_with_a_gap": 100.0}, "partly_crystallised": false, "strongest_bragg_peak_of_the_cations": 0.194, "mean_atom_of_the_channel_faces": {"bonds_to_insulator_anions": 2.062, "bonds_to_insulator_cations": 0.062, "bonds_along_the_face": 0.0, "share_with_under_four_bonds": 0.0}, "largest_force_left_ev_angstrom": 0.054, "without_the_dft_melt": {"electron_barrier_ev": 2.1, "hole_barrier_ev": 2.901}, "share_of_face_bonds_that_outlasted_the_dft_melt": 0.36, "share_of_insulator_bonds_that_outlasted_it": 0.14, "oxygen_oxygen_bonds": 0, "structure_from_learned_potential": {"lattice_angstrom": [[11.336, 0.0, 0.0], [0.0, 11.336, 0.0], [0.0, 0.0, 30.719]], "sites_fractional": [["Ga", 0.9816, 0.9894, 0.4677], ["Ga", 0.2839, 0.2751, 0.4624], ["Ga", 0.0011, 0.4983, 0.4511], ["Ga", 0.2936, 0.778, 0.468], ["Ga", 0.5, 0.988, 0.459], ["Ga", 0.7868, 0.2687, 0.4629], ["Ga", 0.5055, 0.4816, 0.4645], ["Ga", 0.7755, 0.754, 0.457], ["As", 0.1369, 0.3711, 0.4138], ["As", 0.3787, 0.1252, 0.4165], ["As", 0.1352, 0.8811, 0.4233], ["As", 0.3861, 0.626, 0.4205], ["As", 0.6356, 0.3694, 0.4179], ["As", 0.8819, 0.1231, 0.4165], ["As", 0.6326, 0.8706, 0.4152], ["As", 0.8779, 0.6247, 0.4086], ["Ga", 0.0055, 0.2499, 0.3691], ["Ga", 0.2491, 0.0036, 0.3711], ["Ga", 0.0101, 0.7578, 0.3704], ["Ga", 0.2544, 0.5053, 0.3702], ["Ga", 0.5025, 0.2491, 0.3701], ["Ga", 0.7518, 0.0023, 0.3692], ["Ga", 0.5027, 0.7483, 0.3699], ["Ga", 0.7473, 0.4984, 0.3679], ["As", 0.125, 0.125, 0.3229], ["As", 0.375, 0.375, 0.3229], ["As", 0.125, 0.625, 0.3229], ["As", 0.375, 0.875, 0.3229], ["As", 0.625, 0.125, 0.3229], ["As", 0.875, 0.375, 0.3229], ["As", 0.625, 0.625, 0.3229], ["As", 0.875, 0.875, 0.3229], ["Ga", 0.0, 0.0, 0.2768], ["Ga", 0.25, 0.25, 0.2768], ["Ga", 0.0, 0.5, 0.2768], ["Ga", 0.25, 0.75, 0.2768], ["Ga", 0.5, 0.0, 0.2768], ["Ga", 0.75, 0.25, 0.2768], ["Ga", 0.5, 0.5, 0.2768], ["Ga", 0.75, 0.75, 0.2768], ["As", 0.125, 0.375, 0.2306], ["As", 0.375, 0.125, 0.2306], ["As", 0.125, 0.875, 0.2306], ["As", 0.375, 0.625, 0.2306], ["As", 0.625, 0.375, 0.2306], ["As", 0.875, 0.125, 0.2306], ["As", 0.625, 0.875, 0.2306], ["As", 0.875, 0.625, 0.2306], ["Ga", 0.0, 0.25, 0.1845], ["Ga", 0.25, 0.0, 0.1845], ["Ga", 0.0, 0.75, 0.1845], ["Ga", 0.25, 0.5, 0.1845], ["Ga", 0.5, 0.25, 0.1845], ["Ga", 0.75, 0.0, 0.1845], ["Ga", 0.5, 0.75, 0.1845], ["Ga", 0.75, 0.5, 0.1845], ["As", 0.125, 0.125, 0.1384], ["As", 0.375, 0.375, 0.1384], ["As", 0.125, 0.625, 0.1384], ["As", 0.375, 0.875, 0.1384], ["As", 0.625, 0.125, 0.1384], ["As", 0.875, 0.375, 0.1384], ["As", 0.625, 0.625, 0.1384], ["As", 0.875, 0.875, 0.1384], ["Ga", 0.9942, 0.0033, 0.0895], ["Ga", 0.2441, 0.2519, 0.0914], ["Ga", 0.9992, 0.4915, 0.0923], ["Ga", 0.2515, 0.7561, 0.0917], ["Ga", 0.4997, 0.0018, 0.0905], ["Ga", 0.7559, 0.2437, 0.091], ["Ga", 0.4954, 0.5045, 0.0948], ["Ga", 0.7512, 0.7514, 0.0914], ["As", 0.111, 0.3612, 0.043], ["As", 0.3747, 0.1388, 0.0431], ["As", 0.1322, 0.8787, 0.0423], ["As", 0.3814, 0.6321, 0.0479], ["As", 0.6141, 0.38, 0.0478], ["As", 0.8855, 0.1375, 0.0418], ["As", 0.6264, 0.8783, 0.0435], ["As", 0.8728, 0.6135, 0.0481], ["Ga", 0.0481, 0.2461, 0.97], ["Ga", 0.246, 0.0255, 0.9955], ["Ga", 0.0208, 0.7189, 0.0066], ["Ga", 0.2369, 0.5102, 0.0114], ["Ga", 0.4555, 0.3127, 0.0007], ["Ga", 0.7354, 0.029, 0.002], ["Ga", 0.525, 0.7338, 0.9979], ["Ga", 0.7188, 0.517, 0.0022], ["O", 0.4787, 0.291, 0.9404], ["O", 0.182, 0.464, 0.7029], ["Hf", 0.4286, 0.4113, 0.5566], ["Hf", 0.4413, 0.8238, 0.8967], ["O", 0.619, 0.669, 0.7947], ["Hf", 0.3112, 0.1168, 0.6175], ["Hf", 0.754, 0.7087, 0.6674], ["O", 0.2582, 0.4732, 0.5502], ["O", 0.3016, 0.6606, 0.6809], ["Hf", 0.5415, 0.1044, 0.5566], ["Hf", 0.4094, 0.8356, 0.5612], ["Hf", 0.8984, 0.0072, 0.6901], ["O", 0.1732, 0.2583, 0.7618], ["Hf", 0.155, 0.3171, 0.5621], ["O", 0.3961, 0.5406, 0.7971], ["Hf", 0.5405, 0.7855, 0.7493], ["Hf", 0.4965, 0.1056, 0.9243], ["O", 0.6872, 0.2124, 0.7819], ["O", 0.1694, 0.5167, 0.7788], ["O", 0.2401, 0.2289, 0.6741], ["O", 0.7887, 0.3087, 0.8683], ["O", 0.5748, 0.9119, 0.5682], ["O", 0.0807, 0.9117, 0.9002], ["O", 0.3407, 0.006, 0.9435], ["O", 0.6075, 0.798, 0.6503], ["O", 0.89, 0.8535, 0.4838], ["Hf", 0.2819, 0.2253, 0.8169], ["O", 0.9731, 0.269, 0.5796], ["O", 0.028, 0.7118, 0.5653], ["O", 0.3497, 0.7701, 0.76], ["Hf", 0.2143, 0.0992, 0.7226], ["Hf", 0.2429, 0.5687, 0.8393], ["O", 0.6879, 0.5193, 0.8645], ["O", 0.4056, 0.412, 0.7122], ["O", 0.7614, 0.2883, 0.6174], ["O", 0.4676, 0.8952, 0.705], ["O", 0.9038, 0.2315, 0.9443], ["Hf", 0.0446, 0.2336, 0.6484], ["Hf", 0.9987, 0.7397, 0.8318], ["O", 0.5893, 0.7155, 0.888], ["O", 0.8199, 0.5658, 0.6986], ["O", 0.669, 0.4402, 0.7761], ["O", 0.5028, 0.6348, 0.7114], ["O", 0.6955, 0.4506, 0.9465], ["O", 0.249, 0.5366, 0.9057], ["O", 0.8714, 0.0477, 0.866], ["Hf", 0.5262, 0.5944, 0.8422], ["O", 0.8963, 0.6916, 0.7869], ["O", 0.1829, 0.9152, 0.7313], ["O", 0.7662, 0.7442, 0.5949], ["O", 0.3317, 0.1852, 0.8842], ["O", 0.7573, 0.6854, 0.5142], ["Hf", 0.6221, 0.369, 0.8976], ["O", 0.8501, 0.0254, 0.754], ["O", 0.9045, 0.4591, 0.7743], ["O", 0.6938, 0.0915, 0.5935], ["O", 0.3235, 0.2944, 0.5952], ["Hf", 0.8038, 0.3315, 0.8048], ["Hf", 0.2379, 0.8822, 0.7958], ["O", 0.0589, 0.5879, 0.8621], ["O", 0.1464, 0.1528, 0.5991], ["O", 0.9298, 0.7821, 0.9646], ["O", 0.1198, 0.6019, 0.9798], ["O", 0.126, 0.3544, 0.9319], ["O", 0.6587, 0.3508, 0.6881], ["O", 0.8105, 0.9972, 0.9476], ["Hf", 0.874, 0.1171, 0.5667], ["O", 0.6507, 0.5727, 0.6355], ["O", 0.4894, 0.1445, 0.6278], ["O", 0.434, 0.2722, 0.792], ["O", 0.6171, 0.1911, 0.886], ["O", 0.3955, 0.3779, 0.4881], ["Hf", 0.6398, 0.1925, 0.6531], ["Hf", 0.6981, 0.9161, 0.6134], ["O", 0.8055, 0.5021, 0.5848], ["O", 0.0968, 0.6111, 0.4769], ["O", 0.275, 0.7352, 0.5284], ["Hf", 0.2875, 0.3966, 0.6555], ["O", 0.4691, 0.4446, 0.8786], ["O", 0.6601, 0.6564, 0.9738], ["O", 0.2872, 0.062, 0.7815], ["O", 0.5352, 0.2777, 0.5571], ["O", 0.9456, 0.2347, 0.7908], ["O", 0.9419, 0.3509, 0.6836], ["Hf", 0.4704, 0.6562, 0.6456], ["O", 0.3793, 0.6889, 0.8577], ["O", 0.2448, 0.3797, 0.8469], ["O", 0.7199, 0.0426, 0.6797], ["O", 0.2023, 0.2343, 0.5098], ["O", 0.4239, 0.7756, 0.956], ["O", 0.58, 0.082, 0.4961], ["O", 0.5638, 0.509, 0.5235], ["Hf", 0.1451, 0.6072, 0.5364], ["O", 0.3645, 0.8068, 0.6242], ["O", 0.7919, 0.2349, 0.5234], ["Hf", 0.768, 0.5974, 0.7625], ["Hf", 0.317, 0.3698, 0.9106], ["O", 0.7137, 0.7511, 0.728], ["Hf", 0.7881, 0.4261, 0.6549], ["O", 0.8599, 0.7579, 0.878], ["Hf", 0.7855, 0.1502, 0.9111], ["O", 0.3746, 0.0214, 0.5664], ["O", 0.1404, 0.1112, 0.9583], ["Hf", 0.0664, 0.3996, 0.7486], ["O", 0.8469, 0.939, 0.5752], ["Hf", 0.6645, 0.6095, 0.5657], ["Hf", 0.9175, 0.8875, 0.9173], ["O", 0.2778, 0.0106, 0.6674], ["Hf", 0.0676, 0.5213, 0.9231], ["O", 0.302, 0.9225, 0.8589], ["Hf", 0.6682, 0.0614, 0.7498], ["O", 0.5434, 0.964, 0.894], ["O", 0.1242, 0.1223, 0.8452], ["O", 0.9779, 0.0607, 0.5203], ["O", 0.6365, 0.1204, 0.9657], ["O", 0.5924, 0.9356, 0.7799], ["Hf", 0.5434, 0.3283, 0.747], ["O", 0.1287, 0.3859, 0.6259], ["O", 0.3339, 0.4114, 0.9782], ["O", 0.879, 0.4083, 0.4791], ["O", 0.0469, 0.1105, 0.7024], ["O", 0.5535, 0.1686, 0.7153], ["O", 0.9195, 0.1032, 0.6348], ["Hf", 0.3123, 0.843, 0.6912], ["Hf", 0.8861, 0.7888, 0.5462], ["Hf", 0.8779, 0.3872, 0.5454], ["O", 0.0484, 0.9101, 0.8073], ["O", 0.4144, 0.8759, 0.4909], ["O", 0.4147, 0.4952, 0.6205], ["Hf", 0.9718, 0.0719, 0.8145], ["O", 0.0392, 0.4535, 0.5407], ["O", 0.8601, 0.854, 0.6628], ["O", 0.1726, 0.7268, 0.8158], ["Hf", 0.3239, 0.5601, 0.7371], ["Hf", 0.2055, 0.0374, 0.8965], ["O", 0.5084, 0.6876, 0.5764], ["O", 0.8977, 0.5529, 0.9295], ["Hf", 0.7448, 0.6265, 0.9131]]}, "structure_after_r2scan_melt": {"lattice_angstrom": [[11.336, 0.0, 0.0], [0.0, 11.336, 0.0], [0.0, 0.0, 30.719]], "sites_fractional": [["Ga", 0.9808, 0.0098, 0.4646], ["Ga", 0.272, 0.2401, 0.4643], ["Ga", 0.012, 0.4958, 0.4627], ["Ga", 0.2668, 0.7679, 0.4628], ["Ga", 0.4888, 0.9865, 0.4612], ["Ga", 0.788, 0.2948, 0.4666], ["Ga", 0.4831, 0.4629, 0.4696], ["Ga", 0.7958, 0.764, 0.4566], ["As", 0.1347, 0.3652, 0.4183], ["As", 0.3932, 0.1303, 0.4143], ["As", 0.124, 0.8858, 0.4178], ["As", 0.382, 0.6173, 0.4237], ["As", 0.629, 0.3795, 0.4177], ["As", 0.8724, 0.1386, 0.4178], ["As", 0.6367, 0.8756, 0.4203], ["As", 0.8926, 0.6223, 0.4116], ["Ga", 0.0022, 0.253, 0.3699], ["Ga", 0.2543, 0.0081, 0.3716], ["Ga", 0.0096, 0.7604, 0.3679], ["Ga", 0.2506, 0.4982, 0.3717], ["Ga", 0.5121, 0.258, 0.3682], ["Ga", 0.7494, 0.0063, 0.3714], ["Ga", 0.5022, 0.7527, 0.3732], ["Ga", 0.7501, 0.5048, 0.3697], ["As", 0.125, 0.125, 0.3229], ["As", 0.375, 0.375, 0.3229], ["As", 0.125, 0.625, 0.3229], ["As", 0.375, 0.875, 0.3229], ["As", 0.625, 0.125, 0.3229], ["As", 0.875, 0.375, 0.3229], ["As", 0.625, 0.625, 0.3229], ["As", 0.875, 0.875, 0.3229], ["Ga", 0.0, 0.0, 0.2768], ["Ga", 0.25, 0.25, 0.2768], ["Ga", 0.0, 0.5, 0.2768], ["Ga", 0.25, 0.75, 0.2768], ["Ga", 0.5, 0.0, 0.2768], ["Ga", 0.75, 0.25, 0.2768], ["Ga", 0.5, 0.5, 0.2768], ["Ga", 0.75, 0.75, 0.2768], ["As", 0.125, 0.375, 0.2306], ["As", 0.375, 0.125, 0.2306], ["As", 0.125, 0.875, 0.2306], ["As", 0.375, 0.625, 0.2306], ["As", 0.625, 0.375, 0.2306], ["As", 0.875, 0.125, 0.2306], ["As", 0.625, 0.875, 0.2306], ["As", 0.875, 0.625, 0.2306], ["Ga", 0.0, 0.25, 0.1845], ["Ga", 0.25, 0.0, 0.1845], ["Ga", 0.0, 0.75, 0.1845], ["Ga", 0.25, 0.5, 0.1845], ["Ga", 0.5, 0.25, 0.1845], ["Ga", 0.75, 0.0, 0.1845], ["Ga", 0.5, 0.75, 0.1845], ["Ga", 0.75, 0.5, 0.1845], ["As", 0.125, 0.125, 0.1384], ["As", 0.375, 0.375, 0.1384], ["As", 0.125, 0.625, 0.1384], ["As", 0.375, 0.875, 0.1384], ["As", 0.625, 0.125, 0.1384], ["As", 0.875, 0.375, 0.1384], ["As", 0.625, 0.625, 0.1384], ["As", 0.875, 0.875, 0.1384], ["Ga", 0.9969, 0.0006, 0.0918], ["Ga", 0.2497, 0.2446, 0.0889], ["Ga", 0.9934, 0.4973, 0.0905], ["Ga", 0.2512, 0.7498, 0.0952], ["Ga", 0.5035, 0.9971, 0.0878], ["Ga", 0.7531, 0.247, 0.0896], ["Ga", 0.5027, 0.4929, 0.0952], ["Ga", 0.7484, 0.7557, 0.0893], ["As", 0.1145, 0.3673, 0.0448], ["As", 0.369, 0.1182, 0.0372], ["As", 0.1241, 0.872, 0.046], ["As", 0.3835, 0.6267, 0.0535], ["As", 0.6137, 0.3665, 0.0454], ["As", 0.8928, 0.1397, 0.0424], ["As", 0.6296, 0.8774, 0.0389], ["As", 0.8682, 0.6183, 0.0407], ["Ga", 0.0444, 0.2566, 0.9764], ["Ga", 0.2178, 0.0094, 0.9929], ["Ga", 0.0318, 0.7077, 0.002], ["Ga", 0.2524, 0.4985, 0.0129], ["Ga", 0.4754, 0.2674, 0.9907], ["Ga", 0.7603, 0.0271, 0.9999], ["Ga", 0.5046, 0.728, 0.9993], ["Ga", 0.7086, 0.5085, 0.999], ["O", 0.8383, 0.9691, 0.9453], ["O", 0.948, 0.1996, 0.7417], ["Hf", 0.1533, 0.6545, 0.5645], ["Hf", 0.6649, 0.6121, 0.907], ["O", 0.7505, 0.7604, 0.5892], ["Hf", 0.852, 0.042, 0.7318], ["Hf", 0.5544, 0.682, 0.7135], ["O", 0.2347, 0.127, 0.5082], ["O", 0.7288, 0.7057, 0.6938], ["Hf", 0.2997, 0.9616, 0.5347], ["Hf", 0.7715, 0.8316, 0.6501], ["Hf", 0.6646, 0.1057, 0.6642], ["O", 0.0042, 0.9378, 0.8675], ["Hf", 0.5752, 0.9115, 0.563], ["O", 0.5796, 0.784, 0.7694], ["Hf", 0.6402, 0.801, 0.8356], ["Hf", 0.6679, 0.012, 0.9098], ["O", 0.7892, 0.711, 0.8177], ["O", 0.357, 0.5071, 0.8872], ["O", 0.37, 0.3184, 0.7074], ["O", 0.9301, 0.2621, 0.5742], ["O", 0.7872, 0.698, 0.5116], ["O", 0.2266, 0.9233, 0.9379], ["O", 0.6581, 0.1098, 0.9661], ["O", 0.5463, 0.7474, 0.5433], ["O", 0.3965, 0.9175, 0.5899], ["Hf", 0.627, 0.4383, 0.7987], ["O", 0.7856, 0.4763, 0.5689], ["O", 0.0987, 0.0502, 0.7846], ["O", 0.4294, 0.8258, 0.7092], ["Hf", 0.9997, 0.2204, 0.6785], ["Hf", 0.2282, 0.7334, 0.9373], ["O", 0.226, 0.2717, 0.872], ["O", 0.1965, 0.5408, 0.7142], ["O", 0.3487, 0.4038, 0.627], ["O", 0.6726, 0.562, 0.7531], ["O", 0.0889, 0.0945, 0.9659], ["Hf", 0.1026, 0.1675, 0.5606], ["Hf", 0.9986, 0.908, 0.8023], ["O", 0.2915, 0.0476, 0.8458], ["O", 0.4581, 0.8571, 0.8365], ["O", 0.7, 0.1361, 0.7371], ["O", 0.2723, 0.6975, 0.6236], ["O", 0.7216, 0.4441, 0.9439], ["O", 0.6754, 0.9759, 0.8444], ["O", 0.0336, 0.7235, 0.8137], ["Hf", 0.3708, 0.6196, 0.8377], ["O", 0.7106, 0.1782, 0.8754], ["O", 0.3301, 0.0309, 0.7482], ["O", 0.5676, 0.5109, 0.5978], ["O", 0.8347, 0.6293, 0.9012], ["O", 0.7324, 0.9714, 0.5359], ["Hf", 0.9329, 0.5974, 0.85], ["O", 0.9049, 0.5282, 0.7871], ["O", 0.6649, 0.8009, 0.901], ["O", 0.8876, 0.9755, 0.5945], ["O", 0.352, 0.905, 0.4726], ["Hf", 0.8325, 0.6754, 0.7523], ["Hf", 0.1668, 0.0014, 0.7231], ["O", 0.4597, 0.5067, 0.7903], ["O", 0.1569, 0.9846, 0.5716], ["O", 0.4961, 0.9916, 0.9124], ["O", 0.1626, 0.6134, 0.9815], ["O", 0.4573, 0.2535, 0.9325], ["O", 0.7228, 0.2417, 0.5187], ["O", 0.9382, 0.2852, 0.9275], ["Hf", 0.8107, 0.1253, 0.5609], ["O", 0.2339, 0.5374, 0.7987], ["O", 0.5526, 0.2794, 0.7866], ["O", 0.0021, 0.0195, 0.6933], ["O", 0.8969, 0.4141, 0.86], ["O", 0.3537, 0.3686, 0.4899], ["Hf", 0.362, 0.835, 0.6462], ["Hf", 0.0465, 0.9394, 0.6265], ["O", 0.0398, 0.5399, 0.6072], ["O", 0.0565, 0.5641, 0.5186], ["O", 0.0267, 0.7867, 0.5745], ["Hf", 0.0528, 0.5155, 0.677], ["O", 0.5492, 0.6466, 0.8551], ["O", 0.3835, 0.754, 0.9614], ["O", 0.8323, 0.1644, 0.6664], ["O", 0.6843, 0.2026, 0.601], ["O", 0.8512, 0.0477, 0.7985], ["O", 0.9539, 0.3971, 0.7072], ["Hf", 0.3329, 0.4547, 0.7475], ["O", 0.5307, 0.0437, 0.7825], ["O", 0.2846, 0.7497, 0.8772], ["O", 0.2687, 0.2085, 0.5935], ["O", 0.9369, 0.8175, 0.6542], ["O", 0.6659, 0.4528, 0.863], ["O", 0.6336, 0.9603, 0.6223], ["O", 0.5952, 0.4922, 0.5129], ["Hf", 0.9571, 0.4339, 0.5577], ["O", 0.4998, 0.139, 0.6847], ["O", 0.9703, 0.0894, 0.5196], ["Hf", 0.9278, 0.3489, 0.7772], ["Hf", 0.3246, 0.3595, 0.9193], ["O", 0.0555, 0.1243, 0.6231], ["Hf", 0.3123, 0.3645, 0.5586], ["O", 0.0801, 0.5396, 0.8795], ["Hf", 0.0636, 0.3652, 0.8838], ["O", 0.4816, 0.0154, 0.5221], ["O", 0.6141, 0.6296, 0.9717], ["Hf", 0.009, 0.9529, 0.9292], ["O", 0.2322, 0.7786, 0.5235], ["Hf", 0.6649, 0.6218, 0.5527], ["Hf", 0.2065, 0.1799, 0.8166], ["O", 0.125, 0.8476, 0.7532], ["Hf", 0.4282, 0.8897, 0.7723], ["O", 0.1728, 0.1715, 0.701], ["Hf", 0.6854, 0.1286, 0.805], ["O", 0.9916, 0.6404, 0.7205], ["O", 0.7358, 0.9568, 0.6925], ["O", 0.9074, 0.8695, 0.4824], ["O", 0.0425, 0.7873, 0.9479], ["O", 0.7678, 0.3089, 0.7966], ["Hf", 0.2727, 0.2624, 0.6558], ["O", 0.4769, 0.3002, 0.5584], ["O", 0.1535, 0.3507, 0.9432], ["O", 0.9074, 0.3956, 0.4908], ["O", 0.058, 0.2946, 0.8184], ["O", 0.4361, 0.5522, 0.7006], ["O", 0.2089, 0.9169, 0.6639], ["Hf", 0.4136, 0.5666, 0.6244], ["Hf", 0.872, 0.8421, 0.5476], ["Hf", 0.6338, 0.3508, 0.5651], ["O", 0.3135, 0.2732, 0.7821], ["O", 0.8821, 0.8522, 0.7549], ["O", 0.1213, 0.3519, 0.6552], ["Hf", 0.4507, 0.1763, 0.7464], ["O", 0.3056, 0.5431, 0.5653], ["O", 0.5094, 0.7158, 0.6461], ["O", 0.3168, 0.7396, 0.7836], ["Hf", 0.1487, 0.6747, 0.7656], ["Hf", 0.36, 0.93, 0.8832], ["O", 0.1316, 0.3421, 0.5451], ["O", 0.359, 0.4043, 0.9825], ["Hf", 0.7742, 0.333, 0.8967]]}, "structure_after_r2scan": {"lattice_angstrom": [[11.336, 0.0, 0.0], [0.0, 11.336, 0.0], [0.0, 0.0, 30.719]], "sites_fractional": [["Ga", 0.978, 0.0081, 0.4665], ["Ga", 0.2741, 0.2414, 0.4653], ["Ga", 0.0102, 0.4997, 0.4638], ["Ga", 0.2606, 0.7697, 0.463], ["Ga", 0.4876, 0.9871, 0.4603], ["Ga", 0.7878, 0.2952, 0.4677], ["Ga", 0.4842, 0.4637, 0.47], ["Ga", 0.7931, 0.7631, 0.4568], ["As", 0.1353, 0.3676, 0.4203], ["As", 0.3886, 0.1288, 0.4134], ["As", 0.1202, 0.8859, 0.4187], ["As", 0.3782, 0.6196, 0.4239], ["As", 0.6301, 0.3774, 0.419], ["As", 0.8721, 0.1394, 0.4185], ["As", 0.6335, 0.8719, 0.4195], ["As", 0.892, 0.6209, 0.4128], ["Ga", 0.0042, 0.2533, 0.3706], ["Ga", 0.2514, 0.0017, 0.3706], ["Ga", 0.0073, 0.7575, 0.3688], ["Ga", 0.2528, 0.5002, 0.3723], ["Ga", 0.5099, 0.256, 0.3687], ["Ga", 0.7504, 0.0046, 0.371], ["Ga", 0.5004, 0.7469, 0.3724], ["Ga", 0.7502, 0.5015, 0.3697], ["As", 0.125, 0.125, 0.3229], ["As", 0.375, 0.375, 0.3229], ["As", 0.125, 0.625, 0.3229], ["As", 0.375, 0.875, 0.3229], ["As", 0.625, 0.125, 0.3229], ["As", 0.875, 0.375, 0.3229], ["As", 0.625, 0.625, 0.3229], ["As", 0.875, 0.875, 0.3229], ["Ga", 0.0, 0.0, 0.2768], ["Ga", 0.25, 0.25, 0.2768], ["Ga", 0.0, 0.5, 0.2768], ["Ga", 0.25, 0.75, 0.2768], ["Ga", 0.5, 0.0, 0.2768], ["Ga", 0.75, 0.25, 0.2768], ["Ga", 0.5, 0.5, 0.2768], ["Ga", 0.75, 0.75, 0.2768], ["As", 0.125, 0.375, 0.2306], ["As", 0.375, 0.125, 0.2306], ["As", 0.125, 0.875, 0.2306], ["As", 0.375, 0.625, 0.2306], ["As", 0.625, 0.375, 0.2306], ["As", 0.875, 0.125, 0.2306], ["As", 0.625, 0.875, 0.2306], ["As", 0.875, 0.625, 0.2306], ["Ga", 0.0, 0.25, 0.1845], ["Ga", 0.25, 0.0, 0.1845], ["Ga", 0.0, 0.75, 0.1845], ["Ga", 0.25, 0.5, 0.1845], ["Ga", 0.5, 0.25, 0.1845], ["Ga", 0.75, 0.0, 0.1845], ["Ga", 0.5, 0.75, 0.1845], ["Ga", 0.75, 0.5, 0.1845], ["As", 0.125, 0.125, 0.1384], ["As", 0.375, 0.375, 0.1384], ["As", 0.125, 0.625, 0.1384], ["As", 0.375, 0.875, 0.1384], ["As", 0.625, 0.125, 0.1384], ["As", 0.875, 0.375, 0.1384], ["As", 0.625, 0.625, 0.1384], ["As", 0.875, 0.875, 0.1384], ["Ga", 0.9959, 0.0035, 0.09], ["Ga", 0.2481, 0.2454, 0.0902], ["Ga", 0.9921, 0.4992, 0.0905], ["Ga", 0.248, 0.7562, 0.0933], ["Ga", 0.5008, 0.9969, 0.0865], ["Ga", 0.7525, 0.2458, 0.0901], ["Ga", 0.502, 0.4979, 0.094], ["Ga", 0.7456, 0.7542, 0.0875], ["As", 0.1075, 0.3603, 0.0465], ["As", 0.3661, 0.1255, 0.0368], ["As", 0.1225, 0.8726, 0.0436], ["As", 0.3784, 0.6296, 0.0527], ["As", 0.6123, 0.3678, 0.0447], ["As", 0.8877, 0.1405, 0.0419], ["As", 0.6214, 0.8731, 0.0358], ["As", 0.8694, 0.6203, 0.0386], ["Ga", 0.0344, 0.2515, 0.9773], ["Ga", 0.217, 0.0158, 0.9918], ["Ga", 0.0379, 0.7099, 0.9984], ["Ga", 0.2464, 0.4957, 0.0177], ["Ga", 0.4672, 0.2809, 0.9927], ["Ga", 0.7641, 0.0182, 0.9974], ["Ga", 0.4828, 0.7252, 0.9928], ["Ga", 0.7074, 0.5116, 0.999], ["O", 0.8493, 0.9564, 0.9473], ["O", 0.9512, 0.201, 0.7422], ["Hf", 0.1525, 0.6581, 0.5659], ["Hf", 0.6599, 0.6098, 0.9072], ["O", 0.754, 0.7553, 0.5905], ["Hf", 0.852, 0.0438, 0.7318], ["Hf", 0.5548, 0.688, 0.7127], ["O", 0.2349, 0.1288, 0.5093], ["O", 0.7295, 0.7116, 0.6945], ["Hf", 0.3003, 0.9617, 0.5344], ["Hf", 0.7799, 0.8334, 0.6498], ["Hf", 0.6621, 0.1075, 0.6642], ["O", 0.0068, 0.9458, 0.8679], ["Hf", 0.5764, 0.9133, 0.5635], ["O", 0.5789, 0.7882, 0.7688], ["Hf", 0.6355, 0.7999, 0.8352], ["Hf", 0.6625, 0.0007, 0.9087], ["O", 0.7861, 0.7094, 0.8184], ["O", 0.3261, 0.5354, 0.8943], ["O", 0.3746, 0.326, 0.7084], ["O", 0.9345, 0.2621, 0.5743], ["O", 0.7836, 0.6997, 0.5122], ["O", 0.2224, 0.9499, 0.9357], ["O", 0.6664, 0.1019, 0.9619], ["O", 0.5483, 0.7491, 0.5454], ["O", 0.3982, 0.9201, 0.5898], ["Hf", 0.6261, 0.4402, 0.7989], ["O", 0.7893, 0.4757, 0.569], ["O", 0.0979, 0.0549, 0.7859], ["O", 0.4352, 0.8382, 0.7079], ["Hf", 0.9996, 0.2222, 0.679], ["Hf", 0.2221, 0.6647, 0.9238], ["O", 0.2268, 0.2886, 0.871], ["O", 0.1957, 0.5423, 0.7158], ["O", 0.3484, 0.408, 0.6272], ["O", 0.6728, 0.565, 0.754], ["O", 0.0782, 0.0932, 0.9681], ["Hf", 0.1043, 0.1677, 0.5617], ["Hf", 0.9942, 0.9135, 0.804], ["O", 0.288, 0.047, 0.8472], ["O", 0.4475, 0.8419, 0.8358], ["O", 0.6996, 0.136, 0.7377], ["O", 0.2723, 0.7011, 0.624], ["O", 0.7206, 0.4443, 0.944], ["O", 0.6719, 0.9714, 0.8419], ["O", 0.0275, 0.7246, 0.8147], ["Hf", 0.37, 0.6477, 0.8329], ["O", 0.7055, 0.1779, 0.8741], ["O", 0.3276, 0.0357, 0.748], ["O", 0.5678, 0.5141, 0.5987], ["O", 0.8278, 0.631, 0.9009], ["O", 0.7329, 0.9715, 0.537], ["Hf", 0.9271, 0.6009, 0.8505], ["O", 0.906, 0.5289, 0.7875], ["O", 0.6609, 0.8031, 0.901], ["O", 0.8804, 0.9717, 0.5979], ["O", 0.3489, 0.9045, 0.472], ["Hf", 0.832, 0.6784, 0.7529], ["Hf", 0.164, 0.0033, 0.7239], ["O", 0.4569, 0.5106, 0.7928], ["O", 0.1587, 0.9868, 0.5721], ["O", 0.4914, 0.9849, 0.9114], ["O", 0.1569, 0.6, 0.9827], ["O", 0.4593, 0.2717, 0.9328], ["O", 0.7279, 0.2421, 0.5206], ["O", 0.9345, 0.2854, 0.9276], ["Hf", 0.8147, 0.1249, 0.5634], ["O", 0.2328, 0.5489, 0.8], ["O", 0.5517, 0.2826, 0.7853], ["O", 0.0036, 0.0206, 0.6928], ["O", 0.8957, 0.4174, 0.8615], ["O", 0.3556, 0.3706, 0.491], ["Hf", 0.3628, 0.8393, 0.6465], ["Hf", 0.0479, 0.9414, 0.6271], ["O", 0.0418, 0.5428, 0.6079], ["O", 0.0558, 0.5658, 0.5193], ["O", 0.0272, 0.7906, 0.5744], ["Hf", 0.0537, 0.5166, 0.6772], ["O", 0.5445, 0.6454, 0.8561], ["O", 0.3664, 0.7389, 0.9505], ["O", 0.8324, 0.168, 0.6687], ["O", 0.6872, 0.2037, 0.6027], ["O", 0.8502, 0.0489, 0.7979], ["O", 0.9541, 0.4008, 0.708], ["Hf", 0.3349, 0.4606, 0.7487], ["O", 0.5261, 0.0489, 0.7836], ["O", 0.2596, 0.7591, 0.8703], ["O", 0.2662, 0.2119, 0.5949], ["O", 0.9461, 0.8161, 0.656], ["O", 0.663, 0.452, 0.863], ["O", 0.6323, 0.9633, 0.6225], ["O", 0.5956, 0.4888, 0.5137], ["Hf", 0.9608, 0.4326, 0.5577], ["O", 0.4977, 0.1439, 0.6844], ["O", 0.9691, 0.0836, 0.5217], ["Hf", 0.927, 0.3485, 0.7775], ["Hf", 0.321, 0.3682, 0.9201], ["O", 0.0529, 0.1247, 0.6233], ["Hf", 0.3134, 0.3661, 0.5596], ["O", 0.0784, 0.5451, 0.8849], ["Hf", 0.0599, 0.3681, 0.8853], ["O", 0.4851, 0.0145, 0.5208], ["O", 0.6029, 0.6243, 0.9709], ["Hf", 0.0198, 0.9431, 0.93], ["O", 0.2313, 0.78, 0.5242], ["Hf", 0.6649, 0.6204, 0.5538], ["Hf", 0.2034, 0.1814, 0.8182], ["O", 0.1225, 0.8514, 0.7556], ["Hf", 0.4287, 0.8961, 0.7717], ["O", 0.1761, 0.1717, 0.6997], ["Hf", 0.6844, 0.1298, 0.8054], ["O", 0.9934, 0.6434, 0.7216], ["O", 0.7374, 0.9598, 0.6915], ["O", 0.9032, 0.8688, 0.4826], ["O", 0.0578, 0.7716, 0.9416], ["O", 0.7675, 0.3121, 0.7969], ["Hf", 0.276, 0.2669, 0.6573], ["O", 0.4773, 0.3016, 0.5599], ["O", 0.1507, 0.3443, 0.9439], ["O", 0.905, 0.3966, 0.4916], ["O", 0.0522, 0.2931, 0.8206], ["O", 0.4356, 0.5581, 0.7008], ["O", 0.209, 0.9199, 0.6649], ["Hf", 0.4133, 0.5696, 0.6247], ["Hf", 0.8699, 0.8391, 0.548], ["Hf", 0.6354, 0.3508, 0.5658], ["O", 0.307, 0.275, 0.7812], ["O", 0.8769, 0.8565, 0.7561], ["O", 0.1221, 0.3549, 0.6556], ["Hf", 0.4461, 0.1816, 0.7464], ["O", 0.3058, 0.547, 0.565], ["O", 0.5064, 0.7187, 0.6456], ["O", 0.3187, 0.7414, 0.7775], ["Hf", 0.1415, 0.6762, 0.7651], ["Hf", 0.3446, 0.9258, 0.8871], ["O", 0.1338, 0.3425, 0.5446], ["O", 0.354, 0.412, 0.9843], ["Hf", 0.7711, 0.332, 0.8972]]}, "definitions": "The barrier for holes is the channel's valence edge less the insulator's, and that for electrons is the insulator's conduction edge less the channel's. By our own rule, the glass's valence edge passes over one filled level for every 20 anions, which in oxides usually puts it 0.2 to 0.7 eV under the highest, and with nitrogen can put it further. Its conduction edge passes over up to as many empty levels that are spread over fewer than ten atoms.", "run_times": ["r²SCAN and HSE06 on the channel's crystal in our DFT code (8 atoms): 46 s on 16 vCPUs (Intel Xeon).", "melt, quench and vibrations of the glass with PET-MAD, 6 runs (99 atoms): 858 to 1,550 s each on 4 vCPUs (AMD EPYC, Intel Xeon).", "r²SCAN relaxation of the glass in our DFT code, 6 runs (99 atoms): 121 to 575 s each on 16 vCPUs (AMD EPYC, Intel Xeon).", "levels of the glass in our DFT code, once with HSE06 and twice with dielectric-dependent PBE0, 6 runs (99 atoms): 457 to 883 s each on 16 vCPUs (AMD EPYC, Intel Xeon).", "melt and quench of the insulator on the channel with PET-MAD, 4 runs (226 atoms): 659 to 1,339 s each on 16 vCPUs (AMD EPYC, Intel Xeon).", "r²SCAN dynamics of the stack in our DFT code, 156 runs (226 atoms): 999 to 6,474 s each on 16 vCPUs (AMD EPYC, Intel Xeon).", "r²SCAN relaxation of the stack in our DFT code, 8 runs (226 atoms): 208 to 489 s each on 16 vCPUs (AMD EPYC, Intel Xeon)."]}